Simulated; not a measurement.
{"formula": "ScAlCO", "space_group": "P6_3mc", "property": "point defect", "of": {"defect": "Cr on Sc's site"}, "method": {"name": "HSE06 supercell at one k-point, with the atoms held where r²SCAN left them after a search in PBEsol, and corrected for its size", "program": "VASP 6.6.1, with our DFT code for the band gap and the permittivities, and pydefect 0.10.1 for the correction", "known_error": "Twelve levels of V to Ni in five semiconductors, none an oxide or halide, lay 0.2 eV too near the valence band on average and up to 0.75."}, "notes": ["Charges from +3 to −1 were calculated, in a supercell of 72 atoms whose images lie 9.7 Å apart. There, at one mean-value k-point, away from Γ, VASP relaxed 28 defect structures with PBEsol, and then, with r²SCAN, the best at each charge that the defect held. A relaxation stops, often at its first step in the second functional, once it is predicted to gain under 4 meV more in the first or 8 meV in the second, and that gain is counted. One that runs out of steps may have up to 50 meV left. The size correction (after Kumagai and Oba) uses a static permittivity of 13 to 22 by axis.", "VASP then ran HSE06 on five of the defect's structures and on the perfect cell, with the atoms held. Those are the states that were stable in r²SCAN or might become so, with any other spin that lay lowest in PBEsol but that neither of the two could hold, and the hybrid hasn't tested any other charge. The valence-band top is the perfect cell's highest level, moved by r²SCAN's step from its k-point to the true top, and the gap of 2.2 eV is HSE06's by our DFT code.", "Only the nearest neighbours are listed, so longer bonds may be left out.", "The remaining notes are on the crystal's structure and ground state.", "The gap in r²SCAN is typically 20 to 30% too narrow, by our tests."], "structure": {"cell": {"a": 3.245, "c": 10.177}, "sites": [["Sc", "2b", "1/3", "2/3", 0], ["Al", "2a", 0, 0, 0.2167], ["C", "2b", "1/3", "2/3", 0.6381], ["O", "2a", 0, 0, 0.3932]], "relaxed_in": "r²SCAN", "starting_structure": "a calculated one from the Materials Project"}, "values": {"host_band_gap_eV": 2.17, "stable_charges": [0], "further_charges_may_be_stable": true, "transition_levels": []}, "ground_state": {"method": "r²SCAN", "program": "our DFT code", "energy_above_hull_meV_per_atom": 0, "magnetic_order": "none"}, "notes_on_the_results": {"notes": ["The defect is neutral at every Fermi level, with no level found in the gap. No positive state was found to be stable in the gap (though the crossing (+1/0) lies only 0.09 eV inside the valence band). No negative state was found to be stable in the gap.", "Counting from the valence-band top, the study from r²SCAN's energies, in the same gap, has no level in the gap.", "At a charge of 0, with three unpaired electrons and 95% of the atoms' spin on one Cr, it has 3 O at 2.15 to 2.17 Å and 3 C at 2.24 Å, where Sc had 3 O at 2.17 Å and 3 C at 2.34 Å.", "At a charge of +3 at least one starting structure didn't settle, or rearranged the whole cell, and is left out. Where Cr has a partly filled d or f shell, its levels are less sure, since its structures and spins come from semilocal functionals, and a hybrid too can misplace such a shell. At a charge of +3 a state with two unpaired electrons lay lowest in PBEsol, but had some of its charge in a band. So the one that was kept, with no unpaired electrons, may be an excited state, and that charge more stable than it seems. At a charge of +2 a state with three unpaired electrons lay lowest in PBEsol, but had some of its charge in a band. So the one that was kept, with one unpaired electron, may be an excited state, and that charge more stable than it seems.", "These further numbers aren't settled. States at a charge of +3 and +2 aren't counted, since a carrier is held only weakly or loosely, and a distortion that wasn't calculated might trap it. If they are counted, then by HSE06's own states, at +3, +2, +1 and 0, the uncounted state at a charge of +3 misses being stable by 0.98 eV, and the uncounted state at a charge of +2 misses being stable by 0.13 eV. The energy of so spread a hole depends on the cell. At its one k-point, the perfect crystal's highest filled level lies 0.23 eV below the valence-band top, and the hole gains up to 0.16 eV by exchange with itself."]}, "run_times": {"this_property": ["Our DFT code, r²SCAN single point (8 atoms, 147 k-points): 4 s on 4 vCPUs (Intel Xeon 6975P-C).", "Our DFT code, HSE06 single point with band energies (8 atoms, 147 k-points, bands at 2 k-points): 23 s on 16 vCPUs (AMD EPYC).", "Our DFT code, r²SCAN single point with band energies (8 atoms, 243 k-points, bands at 4 k-points): 5 s on 4 vCPUs (AMD EPYC).", "Our DFT code, r²SCAN DFPT Γ-point phonons, permittivity and Born charges with their ground state (8 atoms, 243 k-points, 576-point k-mesh for the density and further k-points of its own for the field's response): 21 s on 16 vCPUs (AMD EPYC).", "pydefect, finite-size charge corrections, 33 runs: 2 to 4 s each on 4 vCPUs, summing to 87 s.", "Its runs, timed or not, include those on the perfect crystal, and the semilocal search for the defect's structures."]}}